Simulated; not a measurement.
{"formula": "V3Te4", "space_group": "C2/m", "property": "surface energy and work function", "of": {"face": "(2 0 -1)", "termination": "Te, with VTe at 0.42 Å beneath it as cut"}, "method": {"name": "r²SCAN on a slab", "program": "dft", "known_error": "In our r²SCAN tests on four faces of Fe and Ni, work functions were 0.25 to 1.0 eV too low, and Fe's mean surface energy matched measurement; other magnets' are untested."}, "notes": ["The slab was started in the crystal's magnetic order, and no other was tried at the face.", "The surface stress is rough: in our test on one face of a metal, it went from 0.8 to 1.9 N/m with the mesh and the thickness.", "The moments are sizes, for each element's outermost atoms, however deep those lie. Each is within a sphere whose radius is about 0.4 of its atom's shortest bond, so a change in that bond at the face changes the value by that alone.", "The cut breaks 7.0 V–Te (2.86 Å) bonds per nm², for the two new faces together.", "The slab is bare and stoichiometric. A learned potential (PET-OMat) chose its cut and starting positions, from which r²SCAN relaxed it. A reconstruction may have been missed, and no other thickness was tried.", "The values leave out spin–orbit coupling.", "The remaining notes are on the crystal's structure and ground state.", "r²SCAN can give a metal moments that are too large, or that the real one lacks, and can choose the wrong order.", "r²SCAN's large moments on V made several metals' volumes over 5% too large in our tests."], "caution": "Some of these results are doubtful; see the notes after them.", "structure": {"cell": {"a": 14.044, "b": 3.995, "c": 6.932, "beta": 118.02}, "sites": [["V", "2a", 0, 0, 0], ["V", "4i", 0.2567, 0, 0.2873], ["Te", "4i", 0.1134, 0, 0.4518], ["Te", "4i", 0.3647, 0, 0.0253]], "relaxed_in": "r²SCAN", "starting_structure": "a measured one from the Crystallography Open Database", "slab": {"atoms": 14, "thickness_A": 12.0, "surface_cell": {"a": 3.99, "b": 7.46, "gamma": 74.5}}}, "values": {"surface_energy_J_per_m2": 0.25, "work_function_eV": 4.91, "tensile_surface_stress_averaged_over_directions_N_per_m": 0.9, "outer_atoms_move_out_from_slab_middle_A": {"Te": 0.07}, "moment_within_spheres_of_topmost_atoms_μB": {"V": 2.09}, "their_moment_within_spheres_in_the_crystal_μB": {"V": 2.25}}, "ground_state": {"method": "r²SCAN", "program": "dft", "energy_above_hull_meV_per_atom": 0, "magnetic_order": "ferromagnetic", "kind_of_order_is_decided_in_this_method": false}, "notes_on_the_results": {"notes": ["The atoms of so soft a crystal can stay where the learned potential left them, with forces under the limit, so the outer atoms' moves are unsure.", "The remaining notes are on the crystal's structure and ground state.", "Its volume ends 10% larger and its cell's b ends 8% longer than in the measured structure from which it began, which is beyond the usual error.", "Learned potentials relaxed some other structures of this formula and put them higher, and DFT didn't calculate them, so one may still be lower.", "The magnetic order is undecided, since the lowest states are too close to rank with confidence."]}, "run_times": {"this_property": ["The learned potential PET-OMat, first guess at the structure, which DFT may not use (7 atoms): 7 s on 4 vCPUs (Intel Xeon).", "The learned potential PET-OMat, screening and relaxations of candidate slabs, 3 runs (at most 96 atoms): from 28 s (1 face) to 2.2 min (15 faces) on 16 vCPUs, summing to 3.5 min.", "r²SCAN relaxation in a fixed cell, 3 runs (spin-polarised, cell with vacuum): from 5.7 min (14 atoms, 50 k-points, 5 steps) to 56 min (28 atoms, 25 k-points, 9 steps) on 16 vCPUs (AMD EPYC), summing to 74 min.", "r²SCAN single point, 6 runs (spin-polarised): from 2.5 min (7 atoms, 1,232 k-points) to 32 min (28 atoms, 56 k-points, cell with vacuum) on 16 vCPUs, summing to 54 min.", "Together these used 35 vCPU-hours.", "These runs were for 3 cuts of its faces together."]}}